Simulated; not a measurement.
{"formula": "Mo8O23", "space_group": "P2/c", "property": "dielectric response", "method": {"name": "r²SCAN+U (U = 2.7 eV on Mo) finite displacements for the vibrations and the Born charges, by forces and Berry phases, and PBEsol+U (U = 4.38 eV on Mo) perturbation theory for the electronic permittivity, at 0 K, in its magnetic order", "program": "dft", "known_error": "In our tests on magnetic insulators, nearly all with a U, PBEsol's electronic permittivity on its own structures was typically 17% above the measured one (17 crystals, whose mean errors ran from 5 to 40%), and in CrN, where it stood in as it does here, both permittivities were about 35% above those of one measured film, but no tested crystal had a moment on a 4d or 5d metal."}, "notes": ["The indices and the reflectance, at normal incidence, hold well below the gap and above the vibrations, and the polarisability is by Clausius and Mossotti's relation. A single permittivity is a mean over directions, and the single index and the reflectance follow from the mean electronic permittivity. The principal indices are listed lowest first, and the birefringence is their spread.", "Tensors have x along a and y in the plane of a and b, and a Born tensor is that of the atom at its site's listed position, with a row for each direction of the field. An element's sites are numbered in the structure's order.", "The listed frequencies are harmonic, at Γ and transverse, with each degenerate set given once. Stability away from Γ wasn't calculated.", "The remaining notes are on the crystal's structure and ground state.", "r²SCAN+U can choose the wrong magnetic order, or give one to a crystal that really has none."], "caution": "Some of these results are doubtful; see the notes after them.", "structure": {"cell": {"a": 13.435, "b": 4.057, "c": 17.023, "beta": 106.37}, "sites": [["Mo", "4g", 0.0653, 0.0851, 0.4179], ["Mo", "4g", 0.1836, 0.0825, 0.7455], ["Mo", "4g", 0.3156, 0.088, 0.0804], ["Mo", "4g", 0.445, 0.0913, 0.9029], ["O", "2a", 0, 0, 0], ["O", "4g", 0.0656, -0.0065, 0.1644], ["O", "4g", 0.0671, 0.4967, 0.9158], ["O", "4g", 0.1298, -0.007, 0.3297], ["O", "4g", 0.1917, 0.4975, 0.2454], ["O", "4g", 0.2006, -0.0033, 0.4969], ["O", "4g", 0.2627, 0.0148, 0.1646], ["O", "4g", 0.3205, 0.4917, 0.5776], ["O", "4g", 0.326, -0.0107, 0.3274], ["O", "4g", 0.4106, 0.0025, 0.0038], ["O", "4g", 0.4469, 0.4877, 0.4074], ["O", "4g", 0.4573, -0.0103, 0.1515]], "relaxed_in": "r²SCAN+U (U = 2.7 eV on Mo)", "starting_structure": "a measured one from the Crystallography Open Database"}, "values": {"static_permittivity": 21.0, "electronic_permittivity": 8.83, "ionic_permittivity": 12.1, "refractive_index": 2.97, "principal_refractive_indices": [2.09, 2.848, 3.744], "birefringence": 1.655, "reflectance_below_the_gap": 0.246, "electronic_polarisability_Å3_per_formula_unit": 76.8, "static_permittivity_tensor": [[23.2, 0, -3.4], [0, 7.11, 0], [-3.4, 0, 32.6]], "electronic_permittivity_tensor": [[8.43, 0, -1.33], [0, 4.37, 0], [-1.33, 0, 13.7]], "born_charges_e": [{"site": "Mo1", "mean": 5.76, "tensor": [[3.92, 0.2, -0.47], [0, 5.42, -0.01], [-3.54, -1.61, 7.95]]}, {"site": "Mo2", "mean": 7.43, "tensor": [[6.01, 0.39, -0.49], [0.11, 5.54, 0.28], [-0.87, 0.21, 10.76]]}, {"site": "Mo3", "mean": 7.33, "tensor": [[9.17, 0.54, 0.84], [0.19, 5.63, -0.26], [-0.96, -0.44, 7.2]]}, {"site": "Mo4", "mean": 6.62, "tensor": [[8.46, 0, -0.53], [0.21, 5.74, 0.55], [2.35, 0.27, 5.65]]}, {"site": "O1", "mean": -3.69, "tensor": [[-2.45, 0.39, 2.07], [-0.01, -0.79, -0.01], [7.13, -1.87, -7.83]]}, {"site": "O2", "mean": -1.56, "tensor": [[-0.86, 0.04, -0.26], [0.14, -0.82, 0.27], [-1.43, 0.49, -3.01]]}, {"site": "O3", "mean": -2.02, "tensor": [[-0.72, 0.25, 0.07], [0.05, -3.94, -0.04], [0.26, -0.09, -1.38]]}, {"site": "O4", "mean": -2.12, "tensor": [[-1.76, 0.28, 1.57], [0.07, -0.81, -0.15], [2.33, -0.72, -3.81]]}, {"site": "O5", "mean": -1.85, "tensor": [[-0.87, 0.75, -0.06], [0.17, -3.89, 0.03], [-0.05, 0, -0.79]]}, {"site": "O6", "mean": -2.33, "tensor": [[-2.61, 0.6, -2.58], [0.23, -0.87, 0.29], [-1.62, 0.67, -3.53]]}, {"site": "O7", "mean": -3.01, "tensor": [[-3.08, -0.76, 2.72], [-0.37, -0.9, 0.41], [3.79, 1.18, -5.06]]}, {"site": "O8", "mean": -1.85, "tensor": [[-1.02, 0.7, -0.02], [0.15, -3.92, -0.08], [0.08, -0.06, -0.62]]}, {"site": "O9", "mean": -3.25, "tensor": [[-4.46, 0.38, -3.62], [0.36, -0.92, 0.4], [-3.38, 0.38, -4.38]]}, {"site": "O10", "mean": -2.63, "tensor": [[-3.64, 0.24, 1.61], [-0.05, -1.0, 0.17], [0.56, 0.37, -3.25]]}, {"site": "O11", "mean": -1.8, "tensor": [[-0.8, 0.11, 0.08], [0.06, -3.96, 0.2], [-0.18, 0.24, -0.65]]}, {"site": "O12", "mean": -2.87, "tensor": [[-6.52, 1.45, 0.11], [0.6, -0.91, -0.02], [-0.9, 0.3, -1.18]]}], "infrared_active_frequencies_cm-1": [51, 63, 74, 77, 79, 87, 92, 102, 103, 109, 135, 136, 148, 164, 170, 183, 188, 212, 213, 220, 224, 224, 230, 233, 234, 240, 240, 243, 246, 247, 250, 260, 269, 281, 283, 292, 295, 296, 299, 305, 310, 311, 318, 322, 322, 323, 326, 334, 334, 337, 341, 346, 347, 348, 350, 366, 366, 375, 375, 377, 387, 401, 440, 447, 450, 452, 464, 554, 562, 589, 605, 657, 665, 680, 695, 709, 748, 771, 773, 799, 805, 839, 847, 858, 868, 882, 883, 889, 891, 899, 900, 921, 933], "permittivity_that_each_adds": [0.01, 0.0, 0.02, 0.01, 0.24, 0.0, 0.04, 0.97, 0.0, 0.0, 0.36, 0.0, 0.0, 0.24, 0.67, 0.27, 0.0, 0.0, 0.34, 0.15, 0.44, 0.0, 0.0, 0.0, 0.04, 0.0, 0.16, 0.46, 0.0, 0.0, 0.18, 0.0, 0.05, 0.0, 0.21, 0.01, 0.2, 0.11, 0.0, 0.0, 0.0, 0.47, 0.25, 0.0, 0.03, 0.03, 0.03, 0.01, 0.54, 0.02, 0.05, 0.04, 0.76, 0.06, 0.14, 0.02, 0.17, 0.09, 0.12, 0.09, 0.08, 0.06, 0.0, 0.02, 0.0, 0.01, 0.0, 0.24, 0.0, 0.98, 0.0, 1.31, 0.0, 0.54, 0.01, 0.01, 0.01, 0.07, 0.01, 0.04, 0.03, 0.14, 0.02, 0.05, 0.04, 0.05, 0.0, 0.01, 0.02, 0.16, 0.02, 0.05, 0.01], "other_optical_frequencies_cm-1": [70, 76, 79, 85, 87, 99, 111, 114, 117, 121, 138, 143, 162, 165, 186, 186, 196, 200, 206, 206, 218, 221, 228, 229, 232, 235, 238, 241, 243, 250, 252, 259, 261, 264, 272, 278, 279, 287, 298, 313, 314, 315, 321, 321, 327, 327, 330, 333, 339, 339, 348, 349, 356, 360, 362, 364, 379, 383, 398, 402, 407, 429, 439, 457, 459, 479, 514, 520, 653, 663, 668, 681, 708, 712, 742, 772, 792, 809, 833, 853, 869, 873, 883, 884, 889, 889, 901, 905, 928, 940], "highest_polar_longitudinal_frequency_cm-1": 1011}, "ground_state": {"method": "r²SCAN+U", "program": "dft", "energy_above_hull_meV_per_atom": 0, "magnetic_order": "antiferromagnetic"}, "notes_on_the_results": {"notes": ["Perturbation theory here doesn't take r²SCAN with spin, so the electronic permittivity is PBEsol+U's, on the same structure. HSE06 gave no electronic permittivity. One of its runs stopped before its end. So PBEsol stood in for HSE06, with a U of 4.38 eV on Mo. In our tests PBEsol+U's value was 8 to 34% above HSE06's in seven magnets, and 81% in one with a narrow gap, so it doesn't compare well with another crystal's in HSE06.", "Of the 12.1 that the ions add to the mean permittivity, 1.31 comes from the vibration at 657 cm⁻¹ (kinetic energy 95% O) and 0.98 from that at 589 cm⁻¹ (88% O and 12% Mo). The lowest vibration that adds 0.1 or more is at 79 cm⁻¹ (69% Mo and 31% O), and adds 0.24. The polar vibrations' mean frequency, weighted by what each adds and taken over inverse squares, is 210 cm⁻¹.", "The lowest optical vibration's kinetic energy is 67% Mo and 33% O, and the highest one's 93% O.", "With so narrow a gap the electronic permittivity can be far off.", "Whether it has a gap depends on its magnetic state, since it is a metal in at least one other that was tried.", "The structure's symmetry forbids piezoelectricity.", "A comparison in PBEsol, with a U of 4.38 eV on Mo, on the crystal relaxed again, gave no result. One of its runs stopped before its end. That relaxation, and any run in PBEsol with phonons or Berry phases, count in this record's times, but not in its values.", "The remaining notes are on the crystal's structure and ground state.", "Where a spin is spread over several atoms, as here, the gap in r²SCAN+U was mostly from a tenth to nearly all of HSE06's in our tests."]}, "run_times": {"this_property": ["r²SCAN+U finite-difference Γ-point phonons with their ground state (62 atoms, 48 k-points, spin-polarised): 8.4 h on 16 vCPUs (Intel Xeon).", "r²SCAN+U single point with Berry-phase polarisation, 94 runs (62 atoms, 81 k-points, spin-polarised): 2.8 to 13 min each on 16 vCPUs, summing to 10 h.", "HSE06 single point (62 atoms, 12 k-points, spin-polarised): 7.5 min on 16 vCPUs (Intel Xeon).", "HSE06 DFPT permittivity and Born charges with their ground state, unfinished (62 atoms, 12 k-points, spin-polarised): 13 h on 32 vCPUs (Intel Xeon).", "PBEsol+U single point, 5 runs (62 atoms, spin-polarised): from 28 s (12 k-points) to 89 s (48 k-points) on 16 vCPUs, summing to 5.2 min.", "PBEsol+U search for the lowest filling of the orbitals (62 atoms, 4 k-points, spin-polarised, light settings): 2.2 min on 16 vCPUs (Intel Xeon).", "PBEsol+U single point with band energies, 5 runs (62 atoms, 48 k-points, spin-polarised): from 1.8 min (bands at 10 k-points) to 5.6 min (bands at 72 k-points) on 16 vCPUs, summing to 18 min.", "PBEsol+U DFPT permittivity and Born charges with their ground state (62 atoms, 48 k-points, further k-points of its own for the field's response, spin-polarised): 34 min on 16 vCPUs (Intel Xeon).", "PBEsol+U relaxation (62 atoms, 24 k-points, spin-polarised, 8 steps): 3.1 min on 16 vCPUs (Intel Xeon).", "PBEsol+U DFPT Γ-point phonons, permittivity and Born charges with their ground state, unfinished (62 atoms, 48 k-points, spin-polarised): 19 h on 32 vCPUs (Intel Xeon).", "Together these used 1339 vCPU-hours."]}}